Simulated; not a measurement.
{"formula": "Sm2Ti2O5S2", "space_group": "I4/mmm", "property": "a calculation that gave no result", "of": "the paramagnet's gap, local moments and mass enhancement, from its d electrons' repulsion", "method": {"name": "DFT+DMFT, starting from the crystal as relaxed in r²SCAN", "program": "Quantum ESPRESSO 7.5", "settings": {"double_counting": "following", "kelvin": 600, "anion_u": true}, "in_general": "Dynamical mean-field theory solves open d shells' density–density repulsion by quantum Monte Carlo, without magnetic order, spin–orbit coupling or correlations between atoms. It starts from DFT, with a fixed U lowering anions' p levels. U is from linear response (±0.5 eV), and J 70% of the atom's. Gaps are mostly within 1 eV of measurement (Fe₂O₃'s is nearly doubled), γ within about threefold. Some Mott insulators stay metallic. Its bands are r²SCAN's, or PBEsol's if that loop fails, lets a d count run away or loses a high spin. In our tests its gaps on r²SCAN's and PBEsol's bands differed by up to about 0.8 eV, either way. On r²SCAN's its γ was lower in 9 of 10 metals, typically by 15%, and so further below measurement in 8. On r²SCAN's bands over a third of the high-spin oxides of Mn, Fe and Co didn't settle, and so got no values. On PBEsol's, the fluoride MnF₂'s gap is 2 to 4 eV too narrow. Quantum ESPRESSO gives the bands and U. TRIQS gives the orbitals and lattice sums, and w2dynamics the Monte Carlo, which TRIQS repeats. Our own scripts run the loop, fit the self-energy, and derive gaps, masses and γ.", "caveats": ["Our PAW files hold the 4f electrons of Sm in the core, as those of a trivalent ion, so its 4f moments and levels are left out unless a method treats that shell by name."]}, "notes": ["Its times may leave out other runs that it had begun."], "structure": {"cell": {"a": 3.816, "c": 23.136}, "sites": [["Sm", "4e", 0, 0, 0.3344], ["Ti", "4e", 0, 0, 0.0776], ["O", "2a", 0, 0, 0], ["O", "8g", 0, 0.5, 0.0972], ["S", "4e", 0, 0, 0.2038]], "relaxed_in": "r²SCAN", "starting_structure": "a measured one from the Crystallography Open Database"}, "notes_on_the_results": {"notes": ["In PBEsol without spin, the d shell of Ti has under 0.25 states in the nearest 1.5 eV of the filled bands or of the empty ones. That is this method's cut-off, so it finds no open shell to correlate."]}, "run_times": {"this_calculation": ["Quantum ESPRESSO, PBEsol ground state with its orbital projections (11 atoms): 13 s on 16 vCPUs (Intel Xeon)."]}}